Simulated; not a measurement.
{"property": "how strain changes a hop's barrier", "host": "In0.5Ga0.5As ordered in (001) planes", "formula": "InGaAs2", "defect": "an interstitial Pt", "symbol": "Pt_i", "method": "Plane-wave PAW DFT, in a supercell of 256 sites with one k-point away from Γ, Gaussian smearing of 0.01 eV and no symmetry, at 0 K and without vibrations, dispersion or spin–orbit coupling. The starts are the lowest form and the highest saddle of the lowest path for long-range travel that a search with elastic bands had found in r²SCAN, without strain and with an older build. r²SCAN relaxed the atoms to 0.005 eV/Å without strain, and to 0.01 at each strain of the series. The saddle, to twice those forces, came from a minimum-mode search that tested its curvature and order once but not its ends, and was mostly followed by relaxations across that mode and our own Newton steps along it. HSE06, PBEsol and DD-r²SCAN each moved the atoms again, without strain. Each method has its own lattice and elastic constants, and its cutoff's middle is 570 eV in r²SCAN, 390 eV in HSE06, 390 eV in PBEsol and 570 eV in DD-r²SCAN. DD-r²SCAN is a dielectric-dependent global hybrid on r²SCAN, whose 8.0% of exact exchange is the inverse of r²SCAN's optical permittivity. Each relaxed cell was searched for lower electronic states. A strained one starts from the unstrained structure and magnetic order, so another form may come lower under strain. Dipoles come from the stress less the perfect supercell's, averaged over the defect's own symmetry.", "known_error": "This kind missed its check against measurements. The main methods missed five measured migration volumes, all small, by 93% of their mean size on average. Only one was in a host with a gap, germanium, where r²SCAN has the right sign but over twice the size. No saddle's anisotropy was checked. A migration volume can depend on the supercell's size, mostly in oxides and Ge. In r²SCAN a larger supercell changed 13 of 77 migration volumes by over 10% and 0.5 Å³, with a median of 19% among those. Ten of them were among the 32 in oxides, and two among the five in Ge.", "definitions": "Strain and stress are positive in tension. The conventional cell's a lies along x and its b in the plane of x and y, and tensors are listed as xx, yy, zz, yz, xz and xy. The elastic dipole is minus the formation energy's slope in the strain, with the atoms' chemical potentials fixed. The relaxation volume is that energy's slope in the pressure, where 1 Å³ is 6.24 meV/GPa. It's the crystal's change of volume at a fixed number of sites. An atom's listed neighbours are only its nearest, and may leave out bonds that are over about a tenth longer. This ordered cell's [1 0 0] is zinc blende's [1 1 0]. The barrier is the saddle's energy over the lowest form's, which needn't lie beside it, and leaves out the defect's formation. The migration dipole is the saddle's less the mean over the lowest form's orientations, and a positive migration volume means that pressure raises the barrier. Under biaxial strain the crystal is a film on the named plane with a free face, and under uniaxial stress a bar along the named direction with free sides, both by linear elasticity. Slopes are for the printed orientation under each equivalent plane or direction. The series takes at each sign the one that lowers the energy most, as if the defect could turn, and does so for the form and the saddle separately, so it gives the easiest copy of this hop, which needn't be enough for long-range travel. The barrier's slopes hold only while a strain splits the lowest form's orientations by less than kT.", "notes": ["Another form lay within 0.15 eV of the lowest, and could fall below it under strain.", "Another path's top lay within 0.15 eV of this saddle, and could come lower under strain.", "This charge needn't be the stable one at a given Fermi level.", "At a biaxial strain of -2% in r²SCAN, the lowest form may have changed its form, as an atom moved 0.39 Å.", "At a biaxial strain of +2% in r²SCAN, the lowest form may have changed its form, as an atom moved 0.82 Å and its energy is 39 meV lower than the stresses account for.", "At a uniaxial strain of -1% in r²SCAN, the lowest form may have changed its form, as an atom moved 0.37 Å.", "PBEsol has no value for the saddle, since an atom moved 0.43 Å from r²SCAN's structure.", "At a biaxial strain of -2% in r²SCAN, the saddle may have changed its form, as an atom moved 0.46 Å and its energy is 35 meV lower than the stresses account for."], "host_crystal": {"space_group": "P-4m2", "a_b_c_Å": {"r²SCAN": [4.153, 4.153, 5.922], "HSE06": [4.16, 4.16, 5.926], "PBEsol": [4.144, 4.144, 5.903], "DD-r²SCAN": [4.145, 4.145, 5.91]}, "volume_per_atom_Å3": {"r²SCAN": 25.54, "HSE06": 25.64, "PBEsol": 25.35, "DD-r²SCAN": 25.38}, "bulk_modulus_GPa": {"r²SCAN": 64, "HSE06": 64, "PBEsol": 61, "DD-r²SCAN": 66}, "elastic_constants_in_r²SCAN_GPa": {"C11": 118, "C12": 25, "C13": 48, "C33": 99, "C44": 46, "C66": 24}, "band_gap_eV": {"r²SCAN": 0.3, "HSE06": 0.61, "DD-r²SCAN": 0.67}, "gap_under_pressure_meV_per_GPa": {"r²SCAN": 96.0, "HSE06": 103.9, "DD-r²SCAN": 99.6}}, "lowest_form": {"charge": 0, "net_spin_μB": 0, "structure_in_r²SCAN": {"point_group_within_0.04_Å": "1", "in_words": "One Pt lies between the sites, with 1 Ga at 2.35 Å, 2 As at 2.42 to 2.49 Å, 1 Ga at 2.73 Å and 1 In at 2.82 Å. The host's other largest moves are As by 0.51 Å and Ga by 0.32 Å.", "nearest_atoms_Å": ["Pt 0.00 0.00 0.00", "Ga 2.07 1.07 -0.36", "As -0.71 0.98 -2.09", "As 1.89 -1.28 1.00", "Ga -2.52 0.97 -0.45", "In -0.29 -1.14 2.57"]}, "Bader_charges_and_volumes_in_r²SCAN": "Pt -0.62 e and 24.5 Å³; the perfect host's As -0.80 e and 30.9 Å³; the perfect host's Ga +0.78 e and 17.3 Å³; the perfect host's In +0.83 e and 22.9 Å³", "elastic_dipole_eV": {"r²SCAN": [8.4, 8.4, 6.8, 0.6, 1.3, 1.0], "HSE06": [7.9, 8.2, 6.6, 0.4, 1.5, 0.8], "PBEsol": [6.9, 7.8, 6.4, 0.5, 0.8, 0.8], "DD-r²SCAN": [8.5, 8.6, 6.9, 0.6, 1.5, 0.9]}, "relaxation_volume_Å3": {"r²SCAN": 19.8, "HSE06": 19.0, "PBEsol": 18.4, "DD-r²SCAN": 19.5}}, "saddle": {"charge": 0, "net_spin_μB": 0, "structure_in_r²SCAN": {"point_group_within_0.04_Å": "m", "in_words": "One Pt lies between the sites, with 1 Ga at 2.34 Å, 1 As at 2.41 Å, 1 Ga at 2.79 Å and 2 In at 2.97 Å. The host's other largest moves are Ga by 0.61 Å, As by 0.38 Å and As by 0.31 Å.", "nearest_atoms_Å": ["Pt 0.00 0.00 0.00", "Ga 0.00 2.25 0.65", "As 0.00 -0.75 2.29", "Ga 0.00 -2.68 0.79", "In 1.97 -0.43 -2.18", "In -1.97 -0.43 -2.18", "As 0.00 3.99 2.24"]}, "Bader_charges_and_volumes_in_r²SCAN": "Pt -0.60 e and 24.1 Å³", "elastic_dipole_eV": {"r²SCAN": [4.2, 11.6, 7.0, -1.4, 0.0, 0.0], "HSE06": [4.0, 10.1, 6.9, -1.3, 0.0, 0.0], "DD-r²SCAN": [4.2, 11.6, 7.2, -1.4, 0.0, 0.0]}, "relaxation_volume_Å3": {"r²SCAN": 19.1, "HSE06": 17.6, "DD-r²SCAN": 18.6}}, "hop": {"largest_moves_between_its_ends": "Pt by (1.9, 0.0, 0.0) Å", "barrier_eV": {"r²SCAN": 0.68, "HSE06": 0.66, "DD-r²SCAN": 0.7}, "migration_dipole_eV": {"r²SCAN": [-4.2, 3.1, 0.2, -1.4, 0.0, 0.0], "HSE06": [-4.1, 2.1, 0.3, -1.3, 0.0, 0.0], "DD-r²SCAN": [-4.3, 3.0, 0.2, -1.4, 0.0, 0.0]}, "migration_volume_Å3": {"r²SCAN": -0.8, "HSE06": -1.4, "DD-r²SCAN": -0.9}, "slopes_of_the_barrier": {"meV_per_%_of_biaxial_strain": {"(0 0 1)": {"r²SCAN": 13, "HSE06": 23, "DD-r²SCAN": 15}}, "meV_per_%_of_strain_under_uniaxial_stress": {"[1 0 0]": {"r²SCAN": 43, "HSE06": 43, "DD-r²SCAN": 45}, "[0 1 0]": {"r²SCAN": -31, "HSE06": -20, "DD-r²SCAN": -30}}}, "classical_rates_with_an_assumed_prefactor_of_1e13_per_s": {"at_400_°C": {"log10_of_hops_per_s": {"r²SCAN": 7.9, "HSE06": 8.1, "DD-r²SCAN": 7.7}, "factor_at_1_GPa_of_pressure": {"r²SCAN": 1.1, "HSE06": 1.2, "DD-r²SCAN": 1.1}, "range_of_the_methods_in_decades": 0.3}}}, "agreement_of_the_methods": "Each of the defect's volumes and slopes has 3 to 4 methods. Of the 6 that aren't close to zero, they agree on every sign, and their range is a median 22% of the largest size. With r²SCAN in a supercell of 408 sites with its own shape and k-point, the migration volume is -0.7 Å³ against -0.8, which differs by 0% of the host's volume per atom. Its dipole's components change by up to 0.1 eV and its principal values by 0.1, of at most 4.2. The barrier there is 0.67 eV against 0.68, a change of 1%.", "series_in_r²SCAN": {"hydrostatic_pressure": {"volume_change_%": [-1.5, 0.0, 1.5], "pressure_GPa": [1.0, 0.0, -0.92], "lowest_form": {"change_in_formation_energy_meV": [121, 0, -116], "mean_distance_from_Pt_to_its_1_nearest_Ga_Å": [2.354, 2.355, 2.354]}, "saddle": {"change_in_formation_energy_meV": [116, 0, -112], "mean_distance_from_Pt_to_its_1_nearest_Ga_Å": [2.343, 2.341, 2.339]}, "barrier_eV": [0.673, 0.678, 0.683]}, "biaxial_strain_on_(0 0 1)": {"strain_%": [-2.0, -1.0, 0.0, 1.0, 2.0], "stress_GPa": [-2.09, -1.01, 0.0, 0.94, 1.8], "volume_change_per_unit_strain": 1.04, "lowest_form": {"change_in_formation_energy_meV": [182, 99, 0, -108, -295], "mean_distance_from_Pt_to_its_1_nearest_Ga_Å": [2.429, 2.36, 2.355, 2.347, 2.281]}, "saddle": {"change_in_formation_energy_meV": [96, 81, 0, -98, -211], "mean_distance_from_Pt_to_its_1_nearest_Ga_Å": [2.441, 2.356, 2.341, 2.332, 2.324]}, "barrier_eV": [0.592, 0.66, 0.678, 0.688, 0.762]}, "uniaxial_stress_along_[1 0 0]_unless_another_is_named": {"strain_%": [-1.0, 0.0, 1.0], "stress_GPa": [-0.98, 0.0, 0.93], "volume_change_per_unit_strain": 0.51, "lowest_form": {"change_in_formation_energy_meV": [34, 0, -58], "mean_distance_from_Pt_to_its_1_nearest_Ga_Å": [2.379, 2.355, 2.354]}, "saddle": {"direction": ["[1 0 0]", null, "[0 1 0]"], "change_in_formation_energy_meV": [6, 0, -89], "mean_distance_from_Pt_to_its_1_nearest_Ga_Å": [2.344, 2.341, 2.335]}, "barrier_eV": [0.65, 0.678, 0.647]}}, "run_times": ["r²SCAN relaxation and search for lower states of the perfect supercell, in the DFT code, 2 runs (256 to 408 atoms): 407 to 1,467 s each on 32 vCPUs (AMD EPYC, Intel Xeon).", "r²SCAN relaxation and search for lower states, in the DFT code, 3 runs (257 to 409 atoms): 1,240 to 2,260 s each on 32 vCPUs (AMD EPYC, AMD EPYC 9755, Intel Xeon).", "r²SCAN relaxations and searches for lower states under strain of the perfect supercell, in the DFT code, 4 runs (256 atoms): 716 to 1,276 s each on 32 vCPUs (AMD EPYC).", "r²SCAN relaxations and searches for lower states under strain, in the DFT code (257 atoms): 6,707 s on 32 vCPUs (AMD EPYC).", "r²SCAN saddle search and search for lower states, in the DFT code, 2 runs (257 to 409 atoms): 1,774 to 4,931 s each on 32 vCPUs (AMD EPYC, AMD EPYC 9755).", "r²SCAN saddle searches and searches for lower states under strain, in the DFT code, in which at least one calculation stopped for want of memory (257 atoms): 11,589 s on 32 vCPUs (AMD EPYC 9755).", "r²SCAN saddle searches and searches for lower states under strain, in the DFT code (257 atoms): 8,957 s on 32 vCPUs (AMD EPYC).", "HSE06 relaxation and search for lower states of the perfect supercell, in the DFT code (256 atoms): 104 s on one H200.", "HSE06 relaxation and search for lower states, in the DFT code (257 atoms): 128 s on one H100.", "HSE06 saddle search and search for lower states, in the DFT code (257 atoms): 128 s on one H100.", "PBEsol relaxation and search for lower states of the perfect supercell, in the DFT code (256 atoms): 207 s on 32 vCPUs (AMD EPYC).", "PBEsol relaxation and search for lower states, in the DFT code (257 atoms): 448 s on 32 vCPUs (AMD EPYC 9755).", "PBEsol saddle search and search for lower states, in the DFT code (257 atoms): 2,372 s on 32 vCPUs (AMD EPYC 9755).", "DD-r²SCAN relaxation and search for lower states of the perfect supercell, in the DFT code (256 atoms): 181 s on one H200.", "DD-r²SCAN relaxation and search for lower states, in the DFT code (257 atoms): 232 s on one H100.", "DD-r²SCAN saddle search and search for lower states, in the DFT code (257 atoms): 223 s on one H100.", "r²SCAN relaxation and search for lower states of the perfect supercell, in the DFT code, in which at least one calculation stopped for want of memory (408 atoms): 414 s on 32 vCPUs (AMD EPYC).", "r²SCAN relaxation and search for lower states, in the DFT code, in which at least one calculation stopped for want of memory: 1,168 s on 32 vCPUs (AMD EPYC 9755).", "r²SCAN saddle search and search for lower states, in the DFT code, in which at least one calculation stopped for want of memory: 914 s on 32 vCPUs (AMD EPYC 9755)."]}